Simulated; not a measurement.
{"material": "amorphous SiO₂/largely crystalline HfO₂ with an oxide layer of 50% Sc and 50% Sr", "family": "dipole layers between amorphous silica and largely crystalline hafnia", "design": {"dopant": "Sr", "codopant": "Sc", "share": 50}, "added_cations_1e14_per_cm2": {"Sc": 3.63, "Sr": 3.63}, "method": "Learned potentials made this structure. NEP89 quenched the two films, and PET-MAD relaxed them, and then, with every mass set to 25 u, melted the middle of the stack at 5000 K, held it at 3200 K for 4.5 ps, cooled it to 1400 K in 9 ps and then to 100 K, and relaxed it. r²SCAN at 500 eV (PAW, Γ point, dipole correction) then relaxed it for up to 12 steps, towards 0.12 eV/Å. Atoms tagged 0 stayed where the potentials put them, and those tagged 2 moved as one body. The undoped stacks' and crystalline oxides' values were calculated beforehand in the DFT code, with the same PAW files. A threshold shift is the vacuum step of a blank, which is the same stack with a layer of HfO₂, less this stack's.", "check_against_measurements": "This method missed its check: for six elements, differences between mean shifts were 0.32 V off, where 0.25 was allowed and predicting no change gives 0.44. That supports a large change's direction, and not its size. The other quantities are unchecked. Measured with Sc alone, in other stacks: −0.05 V for a whole film of its oxide, with fixed charge taken out (Adachi et al., ECS Transactions 11(4), 157, 2007). Measured with Sr alone, in other stacks: the most negative of five caps of unknown dose (Kirsch et al., Applied Physics Letters, 2008), whose shifts were 0.25 to 0.6 V in size (Sivasubramani et al., VLSI Symposium 2007).", "limits": "There is no silicon channel, gate metal or fixed charge, and the layer was put at the interface by hand. The potentials have no explicit long-range electrostatics. PET-MAD's energies favour large dipoles more than r²SCAN's do, so it probably exaggerates differences between layers. The slab's free faces can set its gap. The melt's height is fixed by an assumed volume for each oxide, which the added thickness mostly repeats.", "note": "This is one small glass. Its step scatters from glass to glass by 0.6 to 1.2 V, depending on the layer, so only the mean of many is a prediction. A state's shares are as the DFT code divides it among the atoms, and another division would give other shares.", "zero_of_the_shifts": "The blank only adds HfO₂ to HfO₂, which should shift nothing, yet its vacuum step lies 0.26 ± 0.05 V from that of the stack with no layer, for an unknown cause. So the zero of these shifts is unsure by about that much, and those from the blank were mostly more negative than the measured ones.", "threshold_shift_of_all_cells_V": {"mean": -0.715, "standard_error": 0.079, "cells": 128, "mean_from_the_stack_with_no_layer": -0.45}, "r2SCAN": {"vacuum_step_hafnia_less_silica_eV": -0.563, "slab_gap_eV": 3.898, "highest_filled_state_shares": {"O": 0.94, "Si": 0.01, "Hf": 0.01, "Sr": 0.02, "Sc": 0.02}, "lowest_empty_state_shares": {"O": 0.43, "Si": 0.02, "Hf": 0.48, "Sr": 0.02, "Sc": 0.05}, "threshold_shift_V": -1.365, "largest_force_left_eV_per_angstrom": 0.093, "dopants": {"Sc": {"effective_coordination_number": 5.4, "oxygen_bond_angstrom": 2.107, "share_of_its_oxygens_on_Si": 0.28, "share_of_its_oxygens_on_Hf": 0.67}, "Sr": {"effective_coordination_number": 5.06, "oxygen_bond_angstrom": 2.537, "share_of_its_oxygens_on_Si": 0.63, "share_of_its_oxygens_on_Hf": 0.37}}, "Si_O_Si_bridges": 43, "oxygens_on_one_Si": 10, "O_O_bonds": 0}, "structure_from_the_learned_potentials": {"cell_angstrom": [10.5, 10.5, 28.0], "elements": "O O O O Si O O Si Si Si O O Si O O O O Si Si O O O O O Si Si O Si O O O O O Si Si Si O Si Si Si Si O O O O O O Si O O O O O O O O O O Si Si Si O O Si O O Si O O O Si O O O O O Hf O O Hf O O O O Hf O O O O O O O Hf O Hf O Hf O O Hf O O Hf Hf Hf Hf O Hf Hf O O Hf O O Hf O O O O O O Hf Hf O Hf O O O O O Hf Hf Hf O O Hf O Hf O O Hf O O O O O O Sr Sr O O O O Sc Sc Sr O Sc Sc Sr O O", "tags": "101101000001100010010001011001010111111110001101100101011110111010010001211112222122122111112211122211121112211212122121211121121212222212211222111111111111111111", "positions_angstrom": [[1.533, 6.283, 10.606], [8.428, 9.501, 7.221], [1.337, 2.522, 9.354], [1.366, 5.97, 13.343], [6.46, 1.243, 5.744], [7.454, 9.072, 12.216], [7.334, 5.438, 5.461], [0.918, 10.482, 6.259], [5.293, 10.36, 7.989], [8.407, 6.592, 5.92], [3.147, 2.494, 5.828], [3.918, 0.635, 13.697], [7.232, 7.98, 11.083], [2.041, 4.934, 5.798], [6.105, 4.55, 7.711], [6.341, 0.931, 7.337], [4.818, 10.184, 9.542], [0.314, 2.493, 8.071], [7.405, 8.448, 7.916], [2.056, 9.778, 9.717], [0.814, 1.424, 6.981], [8.409, 8.034, 5.089], [5.873, 8.886, 7.528], [4.759, 5.384, 9.758], [0.693, 5.272, 6.665], [3.551, 9.352, 10.168], [6.346, 2.753, 12.279], [3.574, 0.929, 5.873], [9.287, 2.164, 8.464], [5.427, 2.895, 9.69], [3.861, 0.274, 7.348], [3.618, 9.607, 11.76], [2.281, 0.068, 5.361], [0.615, 9.429, 9.053], [1.984, 5.503, 11.935], [1.443, 2.916, 15.408], [3.601, 5.883, 11.995], [0.493, 6.432, 9.38], [9.228, 1.394, 9.919], [8.741, 5.215, 11.0], [2.747, 0.201, 12.679], [7.872, 6.982, 7.412], [10.147, 10.115, 5.31], [5.003, 0.852, 5.074], [5.73, 7.32, 11.418], [0.022, 7.982, 9.454], [0.218, 3.897, 7.33], [6.731, 2.839, 10.742], [2.271, 1.449, 11.692], [9.927, 5.966, 5.894], [1.153, 6.205, 7.893], [8.237, 6.733, 11.252], [7.592, 0.254, 5.084], [1.485, 9.935, 13.299], [3.555, 4.084, 7.838], [7.696, 1.51, 10.399], [3.71, 7.76, 9.916], [7.616, 4.186, 10.433], [1.252, 2.495, 10.99], [6.264, 4.364, 6.079], [4.445, 6.58, 10.752], [9.991, 10.469, 9.652], [9.818, 5.377, 9.753], [4.898, 4.13, 8.752], [10.146, 2.084, 11.163], [6.743, 2.852, 5.63], [3.355, 4.049, 6.212], [1.785, 3.9, 11.637], [0.94, 9.397, 7.463], [4.732, 4.597, 5.524], [8.635, 9.6, 5.612], [7.396, 8.496, 9.54], [4.503, 9.581, 21.11], [5.657, 9.88, 17.029], [8.468, 6.206, 17.329], [0.346, 5.744, 16.25], [9.595, 4.319, 17.36], [7.272, 0.835, 22.87], [1.974, 9.58, 20.904], [0.732, 2.582, 22.492], [7.272, 7.837, 22.882], [3.216, 2.489, 17.367], [7.272, 4.33, 22.876], [4.828, 4.336, 22.918], [4.508, 0.916, 17.819], [4.828, 7.83, 22.921], [4.507, 2.584, 21.105], [5.445, 4.508, 15.194], [8.409, 0.721, 19.207], [8.18, 4.328, 19.178], [3.215, 4.399, 19.168], [5.857, 7.478, 15.617], [5.977, 2.582, 22.499], [9.75, 9.581, 21.113], [4.33, 4.223, 16.886], [3.255, 6.172, 17.054], [7.258, 2.384, 18.798], [4.83, 0.834, 22.921], [7.223, 6.09, 20.921], [5.975, 9.581, 22.502], [5.874, 7.841, 18.607], [3.086, 7.871, 19.214], [7.006, 5.818, 15.715], [0.727, 6.082, 22.495], [1.735, 2.65, 18.738], [1.695, 9.639, 18.704], [0.562, 9.688, 16.935], [3.389, 7.832, 21.39], [5.971, 6.083, 22.502], [1.85, 1.376, 15.24], [0.686, 0.94, 18.744], [8.636, 7.834, 21.403], [0.646, 2.956, 16.873], [7.222, 9.583, 20.917], [7.17, 6.283, 18.897], [4.506, 6.084, 21.102], [10.084, 4.336, 22.923], [8.336, 7.884, 19.362], [2.025, 7.835, 22.868], [3.136, 9.793, 17.24], [9.752, 6.085, 21.109], [2.006, 6.116, 18.786], [7.156, 9.538, 18.688], [3.15, 0.793, 19.317], [3.392, 4.333, 21.387], [0.677, 8.025, 15.143], [5.974, 5.392, 17.524], [1.978, 2.584, 20.904], [8.499, 4.386, 15.396], [2.025, 4.329, 22.861], [4.524, 8.113, 17.002], [3.394, 0.832, 21.387], [8.64, 4.334, 21.402], [10.085, 0.833, 22.921], [9.754, 2.586, 21.109], [0.73, 9.58, 22.494], [0.647, 7.62, 18.357], [8.642, 0.833, 21.399], [2.025, 0.83, 22.858], [8.619, 2.512, 17.339], [9.892, 7.804, 16.716], [1.976, 6.088, 20.908], [10.083, 7.83, 22.926], [7.227, 2.588, 20.915], [5.938, 0.748, 19.176], [3.333, 8.198, 15.207], [8.506, 9.316, 17.166], [4.274, 3.113, 13.442], [9.573, 9.11, 13.517], [5.674, 2.681, 17.526], [0.586, 4.501, 18.819], [8.652, 6.998, 14.85], [9.297, 4.727, 12.422], [9.92, 5.382, 14.277], [2.094, 6.545, 15.245], [5.368, 9.054, 13.684], [2.735, 4.015, 15.355], [1.915, 9.833, 15.356], [9.596, 0.643, 16.923], [8.687, 2.464, 13.71], [0.362, 3.464, 14.335], [9.274, 0.53, 14.998]]}, "structure_after_r2SCAN": {"cell_angstrom": [10.5, 10.5, 28.0], "elements": "O O O O Si O O Si Si Si O O Si O O O O Si Si O O O O O Si Si O Si O O O O O Si Si Si O Si Si Si Si O O O O O O Si O O O O O O O O O O Si Si Si O O Si O O Si O O O Si O O O O O Hf O O Hf O O O O Hf O O O O O O O Hf O Hf O Hf O O Hf O O Hf Hf Hf Hf O Hf Hf O O Hf O O Hf O O O O O O Hf Hf O Hf O O O O O Hf Hf Hf O O Hf O Hf O O Hf O O O O O O Sr Sr O O O O Sc Sc Sr O Sc Sc Sr O O", "tags": "101101000001100010010001011001010111111110001101100101011110111010010001211112222122122111112211122211121112211212122121211121121212222212211222111111111111111111", "positions_angstrom": [[1.49, 6.221, 10.514], [8.428, 9.501, 7.221], [1.338, 2.523, 9.339], [1.211, 5.989, 13.186], [6.46, 1.243, 5.744], [7.377, 9.08, 12.158], [7.334, 5.438, 5.461], [0.918, 10.482, 6.259], [5.293, 10.36, 7.989], [8.407, 6.592, 5.92], [3.147, 2.494, 5.828], [3.876, 0.619, 13.652], [7.156, 7.974, 11.048], [2.041, 4.934, 5.798], [6.105, 4.55, 7.711], [6.341, 0.931, 7.337], [4.815, 10.177, 9.532], [0.314, 2.493, 8.071], [7.405, 8.448, 7.916], [2.046, 9.779, 9.71], [0.814, 1.424, 6.981], [8.409, 8.034, 5.089], [5.873, 8.886, 7.528], [4.754, 5.357, 9.777], [0.693, 5.272, 6.665], [3.545, 9.332, 10.136], [6.3, 2.73, 12.192], [3.574, 0.929, 5.873], [9.287, 2.164, 8.464], [5.379, 2.838, 9.628], [3.861, 0.274, 7.348], [3.638, 9.579, 11.721], [2.281, 0.068, 5.361], [0.61, 9.425, 9.05], [1.926, 5.481, 11.858], [1.304, 2.918, 15.158], [3.527, 5.892, 11.956], [0.431, 6.433, 9.334], [9.22, 1.378, 9.902], [8.641, 5.201, 10.857], [2.74, 0.172, 12.604], [7.872, 6.982, 7.412], [10.147, 10.115, 5.31], [5.003, 0.852, 5.074], [5.666, 7.321, 11.383], [-0.005, 7.988, 9.443], [0.218, 3.897, 7.33], [6.694, 2.802, 10.662], [2.308, 1.443, 11.626], [9.927, 5.966, 5.894], [1.153, 6.205, 7.893], [8.138, 6.705, 11.176], [7.592, 0.254, 5.084], [1.438, 9.9, 13.107], [3.555, 4.084, 7.838], [7.682, 1.48, 10.361], [3.675, 7.742, 9.847], [7.534, 4.157, 10.286], [1.245, 2.471, 10.971], [6.264, 4.364, 6.079], [4.389, 6.579, 10.726], [9.973, 10.453, 9.631], [9.719, 5.404, 9.624], [4.898, 4.13, 8.752], [10.147, 2.046, 11.139], [6.743, 2.852, 5.63], [3.355, 4.049, 6.212], [1.798, 3.869, 11.607], [0.94, 9.397, 7.463], [4.732, 4.597, 5.524], [8.635, 9.6, 5.612], [7.384, 8.524, 9.527], [4.34, 9.58, 20.811], [5.465, 9.851, 16.761], [8.308, 6.204, 17.066], [0.2, 5.758, 16.038], [9.436, 4.319, 17.111], [7.109, 0.834, 22.571], [1.811, 9.578, 20.605], [0.569, 2.58, 22.194], [7.108, 7.836, 22.583], [3.068, 2.489, 17.085], [7.108, 4.329, 22.577], [4.665, 4.334, 22.62], [4.349, 0.915, 17.536], [4.665, 7.828, 22.622], [4.344, 2.582, 20.806], [5.301, 4.515, 14.93], [8.246, 0.712, 18.881], [8.034, 4.314, 18.889], [3.056, 4.388, 18.885], [5.676, 7.429, 15.492], [5.814, 2.581, 22.2], [9.587, 9.58, 20.814], [4.178, 4.213, 16.619], [3.096, 6.142, 16.805], [7.098, 2.384, 18.495], [4.667, 0.833, 22.622], [7.06, 6.089, 20.622], [5.812, 9.58, 22.203], [5.706, 7.828, 18.373], [2.956, 7.868, 18.881], [6.84, 5.816, 15.468], [0.563, 6.081, 22.196], [1.588, 2.65, 18.459], [1.516, 9.649, 18.453], [0.367, 9.673, 16.726], [3.226, 7.83, 21.091], [5.808, 6.081, 22.203], [1.693, 1.376, 14.978], [0.514, 0.954, 18.47], [8.473, 7.832, 21.104], [0.518, 2.988, 16.624], [7.058, 9.582, 20.618], [7.009, 6.281, 18.62], [4.343, 6.083, 20.803], [9.921, 4.334, 22.624], [8.178, 7.885, 19.063], [1.862, 7.834, 22.569], [2.946, 9.809, 16.996], [9.589, 6.084, 20.81], [1.81, 6.089, 18.505], [6.965, 9.524, 18.401], [2.982, 0.808, 19.028], [3.229, 4.332, 21.088], [0.52, 8.035, 14.93], [5.82, 5.334, 17.289], [1.815, 2.583, 20.605], [8.364, 4.389, 15.177], [1.862, 4.328, 22.562], [4.283, 8.088, 16.855], [3.23, 0.831, 21.088], [8.476, 4.333, 21.103], [9.922, 0.832, 22.623], [9.591, 2.584, 20.81], [0.567, 9.578, 22.195], [0.482, 7.615, 18.125], [8.479, 0.832, 21.1], [1.862, 0.829, 22.559], [8.472, 2.506, 17.046], [9.711, 7.801, 16.486], [1.812, 6.087, 20.609], [9.92, 7.829, 22.627], [7.064, 2.586, 20.616], [5.772, 0.753, 18.89], [3.173, 8.196, 15.026], [8.304, 9.299, 16.884], [4.162, 3.091, 13.234], [9.527, 9.14, 13.293], [5.535, 2.647, 17.201], [0.424, 4.498, 18.582], [8.498, 6.993, 14.609], [9.218, 4.665, 12.237], [9.776, 5.391, 14.07], [1.947, 6.564, 15.041], [5.388, 9.114, 13.727], [2.598, 4.008, 15.087], [1.748, 9.825, 15.173], [9.418, 0.62, 16.735], [8.545, 2.451, 13.603], [0.214, 3.473, 14.11], [9.15, 0.492, 14.796]]}, "run_times": ["melt and quench of 2 cells with the learned potential PET-MAD, 64 runs (162 atoms): 1,805 to 4,701 s each on 4 vCPUs (AMD EPYC, Intel Xeon).", "r²SCAN relaxation, 128 runs (162 atoms): 118 to 1,779 s each on 16 vCPUs (AMD EPYC, Intel Xeon).", "HSE06 single point, 4 runs (162 atoms): 430 to 992 s each on 16 vCPUs (AMD EPYC, Intel Xeon)."]}